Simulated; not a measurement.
{"formula": "SrMg3(CO3)4", "space_group": "R32", "property": "lattice thermal conductivity", "of": {"temperature_K": 600}, "method": {"name": "the phonons' Boltzmann equation with three-phonon, four-phonon and isotope scattering, and wave-like tunnelling between branches, on forces from r²SCAN", "program": "The DFT code, and phono3py 4.13, with our own scripts for the force constants, the four-phonon rates and the isotopes' scattering", "known_error": "In our test of r²SCAN near 300 K on 44 crystals that are bonded in three dimensions, it lay typically 13% above single crystals' measured values and 50% above polycrystals', and one in ten was off by a factor of 2. Our first tests had four-phonon rates from the quartic constants alone. With this record's method, on r²SCAN's or r²SCAN+rVV10's forces from the DFT code, 68 crystals' conductivities near 300 K lay a median of 12% above their measured values, and missed them by a factor of 1.3 on average. Most of those have no molecular ion."}, "notes": ["The crystal is taken as perfectly ordered, and any mixing of its elements on one kind of site, as in a solid solution, would usually lower the conductivity, and greatly if their masses differ widely.", "The conductivity is a mean over directions, for the perfect lattice as it is at 0 K, whether or not that survives to this temperature.", "The force constants were fitted to the forces in 70 randomly displaced supercells, with Born charges found by perturbation theory with r²SCAN.", "The strongest bonds set the cubic forces' share, which says little of a loosely held atom.", "The carriers' medians are weighted by the heat that each mode carries, and that of the free path needn't be the product of the other two. These medians follow whichever modes still carry the heat, so more scattering can raise them.", "Branches are counted from the lowest at each wavevector.", "The phonons' mesh has 375 wavevectors, and a listed mode's share of the heat is that of all its equivalent wavevectors together. The modes nearest Γ also stand for the longer waves that the mesh misses, so their shares, and those of the lowest frequencies, depend on the mesh. The four-phonon rates are sampled at random, so the lifetime and share of a mode that is scattered mostly that way can be far off.", "Tunnelling between branches is in the conductivity, and is left out of the shares of the heat and of the medians.", "An element's sites are numbered in the order in which the structure lists them.", "Wavevectors q are in the reciprocal axes of the conventional cell.", "The remaining notes are on the crystal's structure and ground state.", "The gap in r²SCAN is typically 20 to 30% too narrow, by our tests."], "structure": {"cell": {"a": 9.576, "c": 7.902}, "sites": [["Sr", "3a", 0, 0, 0], ["Mg", "9d", 0.5466, 0, 0], ["C", "3b", 0, 0, 0.5], ["C", "9e", 0.4517, 0, 0.5], ["O", "9e", 0.5874, 0, 0.5], ["O", "9e", 0.8654, 0, 0.5], ["O", "18f", 0.0124, 0.2131, 0.1899]], "relaxed_in": "r²SCAN", "starting_structure": "a calculated one from the Alexandria database"}, "values": {"conductivity_W_per_m_K": 2.2, "conductivity_by_axis_W_per_m_K": {"a": 2.3, "b": 2.3, "c": 2.0}, "isotopically_pure_conductivity_W_per_m_K": 2.2, "conductivity_in_100_nm_grains_W_per_m_K": 2.1, "conductivity_by_axis_within_one_100_nm_grain_W_per_m_K": {"a": 2.2, "b": 2.2, "c": 1.9}, "frequency_below_which_heat_is_carried_in_100_nm_grains_cm-1": {"50%": 106, "90%": 314}, "percent_of_heat_by_the_lowest_three_branches_in_100_nm_grains": 41, "lattice_thermal_diffusivity_mm2_per_s": 0.69, "isochoric_heat_capacity_MJ_per_m3_K": 3.25, "heat_carriers": {"median_free_path_nm": null, "median_speed_km_per_s": 2.6, "median_lifetime_ps": null, "percent_of_heat_capacity_that_carries_half_the_heat": null}, "frequency_below_which_heat_is_carried_cm-1": {"50%": 103, "90%": 298}, "percent_of_heat_by_frequency_cm-1": {"0 to 100": 48, "100 to 200": 34, "200 to 300": 8, "300 to 400": 3, "400 to 500": 1, "500 to 600": 0, "600 to 700": 0, "700 to 800": 0, "800 to 900": 1, "over 900": 5}, "percent_of_heat_by_branch": {"1": 16, "2": 17, "3": 10, "4": 14, "5": 8, "6": 5, "7 to 60": 31}, "modes_that_carry_the_most_heat": [{"branch": 4, "at": "q = (1/5, 0, 0)", "equivalent_wavevectors": 6, "frequency_cm-1": 60, "speed_km_per_s": 6.0, "lifetime_ps": null, "percent_of_heat": null}, {"branch": 2, "at": "q = (1/5, 0, 1/5)", "equivalent_wavevectors": 6, "frequency_cm-1": 42, "speed_km_per_s": 3.4, "lifetime_ps": null, "percent_of_heat": null}, {"branch": 2, "at": "q = (1/5, 0, 0)", "equivalent_wavevectors": 6, "frequency_cm-1": 35, "speed_km_per_s": 4.4, "lifetime_ps": null, "percent_of_heat": null}, {"branch": 1, "at": "q = (1/5, 0, 0)", "equivalent_wavevectors": 6, "frequency_cm-1": 25, "speed_km_per_s": 3.2, "lifetime_ps": null, "percent_of_heat": null}, {"branch": 4, "at": "q = (0, 1/5, 1/5)", "equivalent_wavevectors": 6, "frequency_cm-1": 70, "speed_km_per_s": 4.7, "lifetime_ps": null, "percent_of_heat": null}, {"branch": 1, "at": "q = (1/5, 1/5, 1/5)", "equivalent_wavevectors": 12, "frequency_cm-1": 50, "speed_km_per_s": 3.2, "lifetime_ps": null, "percent_of_heat": null}, {"branch": 1, "at": "q = (0, 1/5, 1/5)", "equivalent_wavevectors": 6, "frequency_cm-1": 43, "speed_km_per_s": 3.2, "lifetime_ps": null, "percent_of_heat": null}, {"branch": 5, "at": "q = (1/5, 1/5, 1/5)", "equivalent_wavevectors": 12, "frequency_cm-1": 105, "speed_km_per_s": 4.1, "lifetime_ps": null, "percent_of_heat": null}], "heat_capacity_weighted_anharmonic_linewidth_percent_of_frequency": 3.8, "cubic_forces_at_classical_thermal_displacements_percent_of_harmonic": 18, "four_phonon_percent_of_heat_carrying_phonons_scattering": 32, "tunnelling_percent_of_conductivity": 34}, "ground_state": {"method": "r²SCAN", "program": "dft", "energy_above_hull_meV_per_atom": 13, "magnetic_order": "none"}, "notes_on_the_results": {"notes": ["The isotopes' scattering is by Tamura's formula, with each atom's density of modes from our own sum over 16,666 wavevectors, in place of phono3py's widths.", "The four-phonon rates are our own sum of the golden rule. Beside the quartic constants, their amplitude has the cubic ones in second order, which cancel much of the quartic term where stiff bonds swing.", "Resonances, which the three-phonon rates already count, are subtracted from the four-phonon ones, and a rate that then falls below zero is set to zero.", "In a piezoelectric crystal single modes' lifetimes are sensitive to the dynamical quadrupoles, which are left out. So the listed modes have no lifetimes or shares of the heat, and only the speed is given for the carriers.", "The conductivity would be 37% higher without four-phonon scattering, and unchanged in the relaxation-time approximation.", "Our own correction for the longest sound waves, which phono3py's mesh samples poorly, gives 6% of the conductivity.", "The grains' walls are taken to scatter every phonon. The conductivity in grains includes 0.75 W/(m K) of tunnelling, which was calculated again with the walls' scattering added to the modes' widths. The values by axis within one grain include tunnelling.", "Tunnelling isn't calculated again for the mean values without four-phonon scattering and with one isotope of each element, but is held at 0.75 W/(m K).", "By the fitted force constants, the lowest optical mode at Γ is 39 cm⁻¹, with 49% of its kinetic energy on O (24% on O3 and 20% on O1) and 42% on Sr; and the lowest mode of the waves that double the cell, at q = (1/2, 0, 1/2), is 51 cm⁻¹, with 54% of its kinetic energy on Sr and 35% on O (24% on O3). Under 40 cm⁻¹ the fit can be off by tens of cm⁻¹, and can hide a weak instability. A mode can be low because its atoms are heavy, so these shares needn't show which atom is held most loosely.", "A separate calculation of its harmonic spectrum, by frozen waves, found no imaginary mode at its own wavevectors."]}, "run_times": {"this_property": ["Drawing of randomly displaced supercells: 2 s on 4 vCPUs (Intel Xeon).", "r²SCAN single point, 62 runs: from 6 s (80 atoms, 4 k-points) to 23 s (100 atoms, 9 k-points) on 16 vCPUs, summing to 10 min.", "r²SCAN single point, 12 runs: from 11 s (60 atoms, 4 k-points) to 14 s (80 atoms, 2 k-points) on 4 vCPUs (AMD EPYC), summing to 2.4 min.", "r²SCAN DFPT permittivity and Born charges with their ground state (20 atoms, 54 k-points, further k-points of its own for the field's response): 11 s on 16 vCPUs (AMD EPYC).", "phono3py and our own script, phonon Boltzmann transport with three-phonon scattering and randomly sampled four-phonon processes, after a fit of force constants to given forces (20 atoms, 375 three-phonon q-points): 12 min on 16 vCPUs (AMD EPYC).", "Together these used 6.2 vCPU-hours."]}}